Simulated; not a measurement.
{"formula": "Au13In2", "space_group": "P-1", "property": "orbital make-up of the electronic states", "method": {"name": "r²SCAN, with Löwdin's projections of the states", "program": "our DFT code", "known_error": "In our tests on 61 crystals, our DFT code and VASP agreed within 0.05 eV on a centre and 1 point on a share nine times in ten, but another choice of orbitals often changes a share by 10 to 60% of itself, and typically moves a centre by 0.1 eV, or by 0.3 for an early metal's d and 0.7 for a metal's p."}, "notes": ["Our DFT code projects the states on free atoms' orbitals, made orthogonal by Löwdin's method, and our own script averages over energy, so counts and shares are approximate.", "A shell's centre is the mean energy of the middle 80% of its filled states, over all its element's atoms, and its marks are the means around their 10% and 90% points. Its count includes its share of the bonds, so a formally empty shell has one too.", "Energies are from the Fermi level, and states are counted down to −12 eV, or −17 for In 5s and In 5p. A shell may have gaps between its marks, so its centre is a mean and needn't be a level. Weight in a distant band can pull a mark far out, and the centre too.", "Densities of states are of both spins, and are converged to about 5%, except beside narrow peaks and in dips. Those at the Fermi level are averaged over about 0.1 eV, so beside a steep edge they take in its tail.", "These states are calculated without spin–orbit coupling, which would split Au 5d and In 5p."], "caution": "Some of these results are doubtful; see the notes after them.", "values": {"filled_shells": {"Au 5d": {"electrons_per_atom": 9.7, "centre_eV": -4.34, "lower_mark_eV": -6.2, "upper_mark_eV": -2.5}, "In 5s": {"electrons_per_atom": 1.4, "centre_eV": -6.05, "lower_mark_eV": -8.9, "upper_mark_eV": -1.0}, "In 5p": {"electrons_per_atom": 2.4, "centre_eV": -4.08, "lower_mark_eV": -7.3, "upper_mark_eV": -0.5}}, "states_at_the_fermi_level_per_eV_per_atom": 0.29, "mean_states_per_eV_per_atom_in_ranges_from_the_fermi_level": {"−1.5 to 0 eV": 0.31, "−0.3 to 0 eV": 0.31, "0 to 0.3 eV": 0.29, "0 to 1.5 eV": 0.27}, "shares_at_the_fermi_level_percent": {"Au 5d": 25, "In 5p": 21, "In 5s": 5, "the rest": 49}, "states_at_the_fermi_level_per_eV_per_atom_of_its_element": {"Au 5d": 0.085, "In 5s": 0.11, "In 5p": 0.45}}, "structure": {"cell": {"a": 5.682, "b": 7.19, "c": 7.902, "alpha": 63.27, "beta": 87.44, "gamma": 78.49}, "sites": [["Au", "1a", 0, 0, 0], ["Au", "2i", 0.0062, 0.4292, 0.7738], ["Au", "2i", 0.1553, 0.7817, 0.785], ["Au", "2i", 0.2781, 0.1429, 0.4485], ["Au", "2i", 0.349, 0.3419, 0.0606], ["Au", "2i", 0.4189, 0.0846, 0.809], ["Au", "2i", 0.4965, 0.5032, 0.3152], ["In", "2i", 0.1637, 0.7996, 0.3929]], "relaxed_in": "r²SCAN", "starting_structure": "a calculated one from the Alexandria database"}, "ground_state": {"method": "r²SCAN", "program": "our DFT code", "energy_above_hull_meV_per_atom": 33, "magnetic_order": "none"}, "notes_on_the_results": {"notes": ["Within 1.5 eV of the Fermi level the density of states, per eV and atom and averaged over about 0.1 eV, is highest (0.35) at the lower end of that range. Within 1.5 eV of the Fermi level it is lowest (0.25) at +1.30 eV.", "The rest of the states lies in shells that aren't named, such as most elements' outer s, or in no orbital, as between the atoms. At the Fermi level it is so large that the named shells are a poor description. Most metals' empty p shells aren't projected on, so their neighbours' counts and shares take in part of that weight."]}, "run_times": {"this_property": ["Our DFT code, r²SCAN single point with density of states (15 atoms, 210 k-points, 1,320-point k-mesh for the density of states): 3.7 min on 16 vCPUs (Intel Xeon)."]}}